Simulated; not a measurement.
{"formula": "SrFe2F6", "space_group": "C2/m", "property": "effective masses", "method": {"name": "r²SCAN+U without spin–orbit coupling or phonons, as the bare bands' conductivity masses, averaged over each edge's carriers at 300 K", "program": "The DFT code and BoltzTraP2 26.3.1"}, "notes": ["A carrier's mass is the harmonic mean over directions.", "The distance to the next band is the least at one k-point, among the states within 0.1 eV of the edge.", "A density-of-states mass is that of one band with both spins which would hold as many carriers.", "The moments are held in their order, which a real crystal may have lost at 300 K. Another order, even of nearly the same energy, can halve or double a heavy mass.", "Values are capped at 50 mₑ. A heavier mass is only rough, and the interpolation's noise can make it far too light.", "These masses can depend strongly on the U, and with the same U two codes differed by a quarter in one of our tests. Real carriers in such a crystal may hop as small polarons, which are left out.", "Coordinates of k are in the reciprocal axes of the conventional cell.", "The remaining notes are on the crystal's structure and ground state.", "In our tests on five chlorides and bromides, the gap in r²SCAN with a U was up to 1.5 eV too narrow. We have tested no fluoride, whose gap may be several eV too narrow.", "r²SCAN+U can choose the wrong magnetic order, or give one to a crystal that really has none."], "caution": "Some of these results are doubtful; see the notes after them.", "structure": {"cell": {"a": 5.323, "b": 9.628, "c": 5.188, "beta": 91.04}, "sites": [["Sr", "2a", 0, 0, 0], ["Fe", "4h", 0, 0.3367, 0.5], ["F", "4i", 0.3623, 0, 0.7228], ["F", "8j", 0.1837, 0.1773, 0.2852]], "relaxed_in": "r²SCAN+U (U = 2.5 eV on Fe)", "starting_structure": "a calculated one from the Open Quantum Materials Database"}, "values": {"electron_mass_mₑ": 0.54, "electron_masses_by_direction_mₑ": {"at 17° from the normal to the bc plane": 0.53, "along b": 0.54, "at 17° from c": 0.57}, "electron_density_of_states_mass_mₑ": 0.34, "effective_density_of_conduction_states_at_300_K_per_cm3": 5e+18, "conduction_bottom_at": "Γ", "distance_to_the_next_conduction_band_of_its_spin_eV": 3.42, "distance_to_the_conduction_bottom_of_the_other_spin_eV": 0.38, "hole_mass_mₑ": 23, "hole_masses_by_direction_mₑ": {"along b": 11, "along a": 24, "along c": "over 50"}, "hole_density_of_states_mass_mₑ": 14, "effective_density_of_valence_states_at_300_K_per_cm3": 1.3e+21, "valence_top_at": "zone-boundary point k = (0, 1, 0)", "distance_to_the_next_valence_band_of_its_spin_eV": 0.11, "distance_to_the_valence_top_of_the_other_spin_eV": 1.8}, "ground_state": {"method": "r²SCAN+U", "program": "dft", "energy_above_hull_meV_per_atom": 41, "magnetic_order": "ferromagnetic", "kind_of_order_is_decided_in_this_method": false}, "notes_on_the_results": {"notes": ["Holes, whose edge lies at the zone-boundary point k = (0, 1, 0): 11.0 mₑ along b, 24.1 along a and 4600 along c, with a harmonic mean of 22.7. Their density-of-states mass, that of one band with both spins which would hold as many carriers as all their valleys do, is 13.7 mₑ. At the edge's own wavevector, the next band of its spin lies 0.36 eV lower. Among the states within 0.1 eV of the edge, that vertical distance falls to about 0.11 eV. The other spin's edge lies about 1.80 eV lower.", "The remaining notes are on the crystal's structure and ground state.", "The magnetic order is undecided, since the lowest states are too close to rank with confidence.", "The gap depends on the order: in r²SCAN+U and on the same k-points, another state, with opposed spins and no net moment, has a gap that is 0.17 eV wider."], "on_the_method": {"known_error": "We have no test on magnets or on bands as narrow as its holes', whose masses depend strongly on the functional and the U, and whose real carriers often hop as small polarons."}}, "run_times": {"this_property": ["r²SCAN+U single point with band energies, 5 runs (9 atoms, 360 k-points, spin-polarised): from 12 s to 26 s (both of those: bands at 129 k-points) on 16 vCPUs (Intel Xeon), summing to 1.7 min.", "BoltzTraP2, band interpolation and Boltzmann transport (9 atoms, 4 bands, 323 irreducible k-points): 7 s on 4 vCPUs (AMD EPYC).", "Together these used 27 vCPU-minutes."]}}